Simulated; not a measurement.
{"step": "CH3CH(CH3)OH* → CH3CH(CH3)O* + H*", "covered_by": "Cl*, 8 in the cell, or 7.8 a nm²", "face": "Ir(111)", "about": "Part of a network of reactions for the thermal atomic layer deposition of Ir on itself. The slab was cut from the crystal at rev-vdW-DF2's lattice (a = 3.859 Å), and is 11.1 Å thick, with its lowest 67% of atoms held. In rev-vdW-DF2's tests of this slab with Cl, CO and an adatom, a finer k-mesh than the energies' moved an energy of adsorption by up to 0.02 eV (1.0%), a wider cell (where the site was the same) by 0.05 eV (2.3%), and more held layers by 0.06 eV (2.9%), where the percentages are of those energies' mean size.", "method": "Plane-wave PAW DFT in our DFT code. rev-vdW-DF2 made the structures and vibrations, from starts that learned potentials proposed, and r²SCAN+rVV10, optB88-vdW and RPBE are single points on those structures. optB88-vdW is close kin to rev-vdW-DF2, so their agreement shows little. RPBE has no dispersion, so it binds large fragments too weakly, to the slab and to each other. A star marks what is adsorbed. Energies are electronic, with no zero-point energy unless they say so. PET-MAD ran with D3 dispersion. The slab is Ir96, with its lowest 64 atoms held, in a cell of 1.03 nm² by 30 Å, with a dipole correction. Its k-mesh is 2×2 shifted for structures and 3×3 shifted for energies, which are extrapolated from a Gaussian smearing of 0.2 eV. Each energy had a search for lower electronic states. rev-vdW-DF2's also tested for a magnet, and the other methods have spin only where it found one. In a bond or a structure the slab's atoms are marked (s) and the layer's (l), and z is from the slab's highest atom under the layer alone. Atoms count as bonded within 1.22 times the sum of their covalent radii plus 0.1 Å, and hollows of different stacking aren't told apart. Wavenumbers are with the slab held still, so by the reduced mass the stretch of a bond to one of its atoms is too low, by up to about half where that atom is much the lighter. The layer is held still too, so the stretch of a heavy atom's bond to one of its light atoms can be several times too low. The layer's copies are spectators, and whatever the equation names is added to them. Every structure has that same count, which stay whole on the slab but are arranged anew, and its energy is taken against the layer alone, as its own search arranged it, which needn't be the lowest way. What is added can squeeze the spectators into the rest of a small cell, which can cost more than on a wide face at this coverage. Only a metal atom that is added, bare or in a complex, may bond to spectators, and not if one of its ligands is their like. Any other bond to one counts as another species, and so as another step. Whether such a layer would form, or last at a process's temperature, isn't tested here. Each reactant and product is at its lowest found, in a cell of its own with the whole layer.", "the_layer_alone_in_rev-vdW-DF2": {"copies_by_their_bonds": {"Cl to 1 Ir": 4, "Cl to 3 Ir": 4}}, "search": "The learned potential PET-MAD began 18 scans and 40 guesses with the bonds half made, tried tops in 80 further arrangements of the spectators, and refined the lowest. DFT tried 3 of its lowest paths, and a lower one may exist. Moves between sites, of the spectators too, are taken to be faster than the step.", "known_errors": ["Against 15 barriers of small molecules on Ru, Rh, Ir and NiAl, derived from measurements (three are those of functionals that match molecular beams, one of them RPBE), the mean absolute error was 0.41 eV (46% of the mean size) in rev-vdW-DF2, 0.50 (55%) in r²SCAN+rVV10, 0.35 (39%) in optB88-vdW and 0.16 (18%) in RPBE. On average rev-vdW-DF2 put the 7 from the gas 0.56 eV (77%) too low, the 5 splittings on the surface 0.29 eV (31%) too low and the 3 recombinations 0.28 eV (22%) too high. In rev-vdW-DF2, 29 differences between them of over 0.2 eV (0.87 on average) were 58% off, and 86% had the right sign. So rev-vdW-DF2 missed our pass mark (0.2 eV and 25%, with differences under 50% off and 85% right in sign). RPBE met it. Trends between faces are barely tested. No measured case had a halogen, a precursor or a large ligand, or was on Mo or a silicide.", "That check is of clean faces. Among spectators only two values were checked, water's binding among O on Ru and CO's barrier to burning among O on Rh (with 0.44 of a layer, against the measured 0.5), and the mean absolute error was 0.18 eV (20% of the mean size) in rev-vdW-DF2, 0.33 (37%) in r²SCAN+rVV10, 0.18 (21%) in optB88-vdW and 0.27 (30%) in RPBE. These are too few for a pass.", "A lower arrangement may exist. A fragment that is no step's reactant has seldom had such a start.", "Of 161 random states and tops on covered faces, a search twice as long from another seed found one lower by over 0.1 eV for 29 (18%), by 1.12 eV at most, and only a higher one for 25. It found one for 1 of the 2 that had none.", "In 14 random cases with no spin in the narrower cells, VASP's r²SCAN+rVV10 gave the saddles' heights over their two ends within 0.008 eV of this program's on average (1.0% of their mean size), and 0.04 eV at worst."], "outcome": "The top is a saddle that was converged on DFT's forces, with a negative curvature along its mode. DFT relaxations from its two sides gave the structures before and after it. Those could stop at 0.05 eV/Å, so either may be a shelf and no true minimum.", "top_above_the_reactants_eV": {"covered": {"rev-vdW-DF2": 1.3, "r²SCAN+rVV10": 1.49, "optB88-vdW": 1.36, "RPBE": 1.5, "range": "0.20 eV, 14% of their mean size (0.19 eV without RPBE)"}, "clean": {"rev-vdW-DF2": 0.71, "r²SCAN+rVV10": 0.75, "optB88-vdW": 0.75, "RPBE": 0.9}}, "top_above_the_free_molecule_eV": {"covered": {"rev-vdW-DF2": 0.8, "r²SCAN+rVV10": 0.76, "optB88-vdW": 0.7, "RPBE": 2.3, "range": "1.60 eV, 140% of their mean size (0.10 eV without RPBE)", "signs": "agree"}, "clean": {"rev-vdW-DF2": -0.16, "r²SCAN+rVV10": -0.34, "optB88-vdW": -0.16, "RPBE": 0.93}}, "rise_of_the_top_from_the_clean_face_eV": {"rev-vdW-DF2": 0.95, "r²SCAN+rVV10": 1.1, "optB88-vdW": 0.86, "RPBE": 1.37, "range": "0.51 eV, 48% of their mean size (0.24 eV without RPBE)", "signs": "agree"}, "rates": {"about": "By transition-state theory, at kT/h over the highest in free energy of the top and the two sides, with no tunnelling, diffusion or count of equivalent paths. Where two fragments meet, a constant is per site, and is to be multiplied by both coverages. The adsorbate's atoms vibrate harmonically on a rigid slab, with imaginary modes and those under 50 cm⁻¹ raised to that, which understates the entropy of what is loosely bound. They leave out the layer's own vibrations and the entropy of its arrangements. The products apart have no energy here, so no rise to them is counted.", "°C": [200, 300, 400], "forward": {"rev-vdW-DF2_zero_point_change_to_the_top_eV": -0.2, "rev-vdW-DF2_prefactor_over_the_top_at_300_°C_per_s": "4.8e+12", "log10_rate_constant_per_s": {"rev-vdW-DF2": [0.9, 3.0, 4.5], "r²SCAN+rVV10": [-1.1, 1.3, 3.1], "optB88-vdW": [0.3, 2.5, 4.1], "RPBE": [-1.2, 1.3, 3.0], "range": [2.1, 1.7, 1.5], "range_without_RPBE": [2.0, 1.7, 1.4]}}, "from_the_gas": {"about": "Of an ideal gas that is trapped at every collision, and then either leaves or takes this step, on 15 sites a nm². It assumes a free way to where the path begins, which may be a ready hole in the layer, so the real chance may be orders of magnitude lower.", "collisions_per_site_and_s_at_10_Pa": [10000.0, 9500.0, 8700.0], "log10_chance_per_collision_if_the_way_in_is_free": {"rev-vdW-DF2": [-12.3, -10.9, -9.9], "r²SCAN+rVV10": [-11.9, -10.6, -9.7], "optB88-vdW": [-11.2, -10.1, -9.2], "RPBE": [-28.3, -24.1, -21.2], "range": [17.1, 14.0, 12.0], "range_without_RPBE": [1.1, 0.8, 0.7]}}}, "in_rev-vdW-DF2": {"apart": {"CH3CH(CH3)OH*": "O to 1 Ir", "H*": "H to 1 Ir"}, "along_the_path": {"before": {"eV_against_the_top_on_the_structures_mesh": -1.04, "parting_O11–H12_Å": 0.98, "bonded": "O to 1 Ir"}, "top": {"eV_against_the_top_on_the_structures_mesh": 0.0, "parting_O11–H12_Å": 1.49, "bonded": "O to 1 Ir; H to 1 Ir"}, "after": {"eV_against_the_top_on_the_structures_mesh": -0.24, "parting_O11–H12_Å": 2.32, "bonded": "O to 1 Ir; H to 2 Ir"}}, "at_the_top": {"bonds_to_the_slab_Å": {"O11–Ir(s)": [2.02], "H12–Ir(s)": [1.71]}, "own_bonds_Å": {"C1–C5": 1.52, "C5–C7": 1.52, "C5–O11": 1.45}, "bader_charge_e": -0.1, "bader_charges_e": {"C1": 0.03, "C5": 0.45, "C7": 0.02, "O11": -0.91}, "work_function_eV": {"the_layer_alone": 6.01, "with_it": 5.55}, "wavenumbers_cm-1": "621i 84 96 143 167 197 222 265 309 396 432 532 659 817 880 904 910 1061 1100 1139 1154 1278 1287 1340 1359 1415 1429 1431 1453 2900 2947 2950 3013 3019 3031 3033", "to_the_nearest_spectators_Å": ["H12–Cl(l) 2.69", "H2–Cl(l) 2.69", "O11–Cl(l) 2.76"], "structure_Å": "C1 0.00 0.00 4.18; H2 0.69 -0.76 3.79; H3 -0.49 -0.40 5.08; H4 0.59 0.89 4.47; C5 -1.05 0.39 3.15; H6 -1.65 -0.49 2.85; C7 -1.97 1.49 3.68; H8 -2.61 1.09 4.48; H9 -2.62 1.88 2.89; H10 -1.38 2.32 4.08; O11 -0.34 0.89 2.00; H12 1.00 0.62 1.42; Ir(s) -0.78 0.98 0.03; Ir(s) 1.97 0.97 0.06; Cl(l) 3.35 1.85 1.86; Cl(l) -0.03 -2.59 1.96; Cl(l) 0.63 3.45 2.31"}}, "notes": ["In RPBE the reactant lies above the free molecule at this structure, so barriers and rates from that state mean little there."], "run_times": ["a search for a fragment's layers with the learned potential PET-MAD (112 atoms): 2,053 s on 16 vCPUs (AMD EPYC).", "anneals by molecular dynamics, and relaxations with a learned potential, and not DFT (104 atoms): 101 s on one shared H100.", "relaxations with a learned potential, and not DFT (104 atoms): 1 s on one shared H100.", "rev-vdW-DF2 relaxation of a slab in our DFT code, 5 runs (104 atoms): 65 to 200 s each on 16 vCPUs (AMD EPYC, Intel Xeon).", "rev-vdW-DF2 single point on a slab in our DFT code, with a search for lower electronic states, 4 runs (104 to 116 atoms): 75 to 795 s each on 16 vCPUs (AMD EPYC, Intel Xeon).", "a search for a fragment's poses with the learned potential PET-MAD (108 atoms): 868 s on 16 vCPUs (AMD EPYC).", "a search for a step's saddles with the learned potential PET-MAD, 2 runs (108 to 116 atoms): 791 to 2,115 s each on 16 vCPUs (AMD EPYC).", "a search for a fragment's poses among spectators with the learned potential PET-MAD (116 atoms): 446 s on 16 vCPUs (AMD EPYC).", "rev-vdW-DF2 search for a saddle and its ends in our DFT code, with the learned potential PET-MAD choosing the steps (116 atoms): 1,391 s on 16 vCPUs (AMD EPYC).", "r²SCAN+rVV10 single point on a slab in our DFT code, with a search for lower electronic states, 2 runs (104 to 116 atoms): 359 to 606 s each on 16 vCPUs (AMD EPYC, Intel Xeon).", "optB88-vdW single point on a slab in our DFT code, with a search for lower electronic states, 2 runs (104 to 116 atoms): 81 to 101 s each on 16 vCPUs (AMD EPYC).", "RPBE single point on a slab in our DFT code, with a search for lower electronic states, 2 runs (104 to 116 atoms): 64 to 93 s each on 16 vCPUs (AMD EPYC).", "rev-vdW-DF2 force constants of an adsorbate by finite differences in our DFT code, 2 runs (116 atoms): 926 to 2,064 s each on 16 vCPUs (AMD EPYC, Intel Xeon)."]}